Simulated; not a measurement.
{"material": "amorphous GaLaO₃ on 4H-SiC", "family": "amorphous insulators on GaN and silicon carbide", "design": {"channel": "4H-SiC", "host": "La", "guest": "Ga", "share": 0.5, "nitrogen": 0}, "what": "one periodic stack of amorphous GaLaO₃ and 4H-SiC(0001), with two interfaces", "formula": "Ga19La19C120H24O69Si120", "method": "Quenched from the melt with the learned potential PET-MAD, and partly relaxed in r²SCAN with the channel's inner planes held. The barriers use this stack's line-up, HSE06 edges for the channel, and dielectric-dependent PBE0 edges for the vibrating glass. The channel is two mirrored halves, whose backs are capped with hydrogen and face each other across a gap.", "check_against_measurements": {"summary": "Barriers for holes were compared with 18 photoemission values from three groups, mostly of simple oxides on GaN. A change of insulator within one group's values was 0.63 eV off, against 1.03 eV for predicting no change, but among the metal oxides alone it was hardly better than predicting no change. Barriers for electrons failed the same check (1.6 eV off, no better than no change), and oxynitrides, the interface's own dipole and the other properties are unchecked.", "properties": {"barrier for holes": {"bar": "missed, with an error in a change of 0.63 eV, where 0.5 was allowed and predicting no change gives 1.03", "least_change_taken_as_resolved": "0.65 eV"}}, "failed": {"barrier for electrons": "an error in a change of 1.63 eV, against a bar of 0.50 and 1.60 for predicting no change"}}, "known_limit": "Against 12 measured cases on GaN and SiC, ten of this method's conduction edges were within about 0.8 eV, as often high as low. MgO's was about 3 eV too low, and that of an oxide of Al and Ti 1.5 eV too high. So a change in the barrier for electrons between insulators was no better than predicting none.", "caveats": ["By our own rule, a cell is partly crystallised if its cations' strongest Bragg peak is over half a perfect crystal's. Glassy ones have 0.15 to 0.4 of it, and some lie between.", "The hybrid's gaps of these glasses can miss those of real films by about 2 eV either way. Silica's is 9.9 eV against a measured 8.9 (Afanas'ev and Stesmans, 2000), and MgO's barriers on GaN are 2.3 eV for holes and 0.1 for electrons, against a measured 1.2 and 2.8 (Supardan and colleagues, 2019)."], "quench_ps": 14.1, "partly_crystallised": false, "strongest_bragg_peak_of_the_cations": 0.224, "barriers_ev": {"electrons": 0.658, "holes": 1.482}, "r2scan_gap_at_one_k_point_ev": 0.032, "largest_force_left_ev_angstrom": 0.078, "structure_from_learned_potential": {"lattice_angstrom": [[9.228, 5.328, 0.0], [-9.228, 5.328, 0.0], [0.0, 0.0, 45.286]], "sites_fractional": [["Si", 0.9999, 0.5009, 0.6041], ["Si", 0.1663, 0.8338, 0.6044], ["Si", 0.9955, 0.9966, 0.6061], ["Si", 0.1645, 0.33, 0.6062], ["Si", 0.3329, 0.6629, 0.6042], ["Si", 0.3371, 0.17, 0.6062], ["Si", 0.4989, 0.5004, 0.6046], ["Si", 0.6672, 0.8334, 0.6047], ["Si", 0.4943, 0.9944, 0.6073], ["Si", 0.6682, 0.3337, 0.6042], ["Si", 0.8339, 0.6642, 0.6027], ["Si", 0.8314, 0.1687, 0.6063], ["C", 0.1677, 0.6673, 0.5911], ["C", 0.3333, 0.0005, 0.5919], ["C", 0.1653, 0.1636, 0.5924], ["C", 0.3309, 0.4967, 0.591], ["C", 0.4996, 0.8319, 0.5916], ["C", 0.5014, 0.3351, 0.5912], ["C", 0.667, 0.6671, 0.5908], ["C", 0.8325, 0.0017, 0.5919], ["C", 0.6622, 0.1623, 0.5921], ["C", 0.8339, 0.4989, 0.5897], ["C", 0.0001, 0.8335, 0.5907], ["C", 0.9991, 0.3329, 0.5917], ["Si", 0.1669, 0.6668, 0.5494], ["Si", 0.3337, 0.0004, 0.55], ["Si", 0.1663, 0.1659, 0.5502], ["Si", 0.3325, 0.4991, 0.5495], ["Si", 0.5001, 0.8336, 0.5497], ["Si", 0.5, 0.3335, 0.5496], ["Si", 0.6665, 0.6668, 0.5492], ["Si", 0.8333, 0.0007, 0.5499], ["Si", 0.6654, 0.1652, 0.5501], ["Si", 0.8333, 0.4996, 0.5488], ["Si", 0.0004, 0.8339, 0.5493], ["Si", 0.9997, 0.333, 0.5498], ["C", 0.1667, 0.5, 0.5358], ["C", 0.3333, 0.8333, 0.5358], ["C", 0.1667, 1.0, 0.5358], ["C", 0.3333, 0.3333, 0.5358], ["C", 0.5, 0.6667, 0.5358], ["C", 0.5, 0.1667, 0.5358], ["C", 0.6667, 0.5, 0.5358], ["C", 0.8333, 0.8333, 0.5358], ["C", 0.6667, 1.0, 0.5358], ["C", 0.8333, 0.3333, 0.5358], ["C", 0.0, 0.6667, 0.5358], ["C", 0.0, 0.1667, 0.5358], ["Si", 0.1667, 0.5, 0.4939], ["Si", 0.3333, 0.8333, 0.4939], ["Si", 0.1667, 1.0, 0.4939], ["Si", 0.3333, 0.3333, 0.4939], ["Si", 0.5, 0.6667, 0.4939], ["Si", 0.5, 0.1667, 0.4939], ["Si", 0.6667, 0.5, 0.4939], ["Si", 0.8333, 0.8333, 0.4939], ["Si", 0.6667, 1.0, 0.4939], ["Si", 0.8333, 0.3333, 0.4939], ["Si", 0.0, 0.6667, 0.4939], ["Si", 0.0, 0.1667, 0.4939], ["C", 0.1667, 0.6667, 0.48], ["C", 0.3333, 0.0, 0.48], ["C", 0.1667, 0.1667, 0.48], ["C", 0.3333, 0.5, 0.48], ["C", 0.5, 0.8333, 0.48], ["C", 0.5, 0.3333, 0.48], ["C", 0.6667, 0.6667, 0.48], ["C", 0.8333, 0.0, 0.48], ["C", 0.6667, 0.1667, 0.48], ["C", 0.8333, 0.5, 0.48], ["C", 0.0, 0.8333, 0.48], ["C", 0.0, 0.3333, 0.48], ["Si", 0.1667, 0.6667, 0.4383], ["Si", 0.3333, 0.0, 0.4383], ["Si", 0.1667, 0.1667, 0.4383], ["Si", 0.3333, 0.5, 0.4383], ["Si", 0.5, 0.8333, 0.4383], ["Si", 0.5, 0.3333, 0.4383], ["Si", 0.6667, 0.6667, 0.4383], ["Si", 0.8333, 0.0, 0.4383], ["Si", 0.6667, 0.1667, 0.4383], ["Si", 0.8333, 0.5, 0.4383], ["Si", 0.0, 0.8333, 0.4383], ["Si", 0.0, 0.3333, 0.4383], ["C", 1.0, 0.5, 0.4246], ["C", 0.1667, 0.8333, 0.4246], ["C", 0.0, 0.0, 0.4246], ["C", 0.1667, 0.3333, 0.4246], ["C", 0.3333, 0.6667, 0.4246], ["C", 0.3333, 0.1667, 0.4246], ["C", 0.5, 0.5, 0.4246], ["C", 0.6667, 0.8333, 0.4246], ["C", 0.5, 1.0, 0.4246], ["C", 0.6667, 0.3333, 0.4246], ["C", 0.8333, 0.6667, 0.4246], ["C", 0.8333, 0.1667, 0.4246], ["Si", 1.0, 0.5, 0.3827], ["Si", 0.1667, 0.8333, 0.3827], ["Si", 0.0, 0.0, 0.3827], ["Si", 0.1667, 0.3333, 0.3827], ["Si", 0.3333, 0.6667, 0.3827], ["Si", 0.3333, 0.1667, 0.3827], ["Si", 0.5, 0.5, 0.3827], ["Si", 0.6667, 0.8333, 0.3827], ["Si", 0.5, 1.0, 0.3827], ["Si", 0.6667, 0.3333, 0.3827], ["Si", 0.8333, 0.6667, 0.3827], ["Si", 0.8333, 0.1667, 0.3827], ["C", 0.1667, 0.6667, 0.3688], ["C", 0.3333, 0.0, 0.3688], ["C", 0.1667, 0.1667, 0.3688], ["C", 0.3333, 0.5, 0.3688], ["C", 0.5, 0.8333, 0.3688], ["C", 0.5, 0.3333, 0.3688], ["C", 0.6667, 0.6667, 0.3688], ["C", 0.8333, 0.0, 0.3688], ["C", 0.6667, 0.1667, 0.3688], ["C", 0.8333, 0.5, 0.3688], ["C", 0.0, 0.8333, 0.3688], ["C", 0.0, 0.3333, 0.3688], ["H", 0.1667, 0.6667, 0.3452], ["H", 0.3333, 0.0, 0.3452], ["H", 0.1667, 0.1667, 0.3452], ["H", 0.3333, 0.5, 0.3452], ["H", 0.5, 0.8333, 0.3452], ["H", 0.5, 0.3333, 0.3452], ["H", 0.6667, 0.6667, 0.3452], ["H", 0.8333, 0.0, 0.3452], ["H", 0.6667, 0.1667, 0.3452], ["H", 0.8333, 0.5, 0.3452], ["H", 0.0, 0.8333, 0.3452], ["H", 0.0, 0.3333, 0.3452], ["Si", 0.0008, 0.5055, 0.0012], ["Si", 0.1646, 0.8331, 0.9984], ["Si", 0.0005, 0.0026, 0.999], ["Si", 0.169, 0.3361, 0.9997], ["Si", 0.3318, 0.6662, 0.9996], ["Si", 0.3342, 0.1683, 0.0013], ["Si", 0.5006, 0.5037, 0.9999], ["Si", 0.6686, 0.8353, 0.9985], ["Si", 0.5003, 0.9992, 0.9981], ["Si", 0.6697, 0.3362, 0.001], ["Si", 0.8325, 0.6705, 0.9992], ["Si", 0.8362, 0.1708, 0.0013], ["C", 0.1675, 0.6701, 0.0141], ["C", 0.3333, 0.9997, 0.0131], ["C", 0.1671, 0.1683, 0.0138], ["C", 0.334, 0.5011, 0.0141], ["C", 0.501, 0.834, 0.0131], ["C", 0.5017, 0.336, 0.0144], ["C", 0.6664, 0.6692, 0.0138], ["C", 0.834, 0.0018, 0.0137], ["C", 0.6663, 0.1671, 0.0138], ["C", 0.8336, 0.5037, 0.0143], ["C", 0.0004, 0.8358, 0.0135], ["C", 0.0029, 0.3377, 0.0146], ["Si", 0.1669, 0.6676, 0.0555], ["Si", 0.3332, 0.9993, 0.055], ["Si", 0.1664, 0.1668, 0.0554], ["Si", 0.3335, 0.5002, 0.0555], ["Si", 0.5004, 0.8335, 0.0549], ["Si", 0.5004, 0.334, 0.0557], ["Si", 0.6666, 0.6673, 0.0553], ["Si", 0.8332, 0.9997, 0.0553], ["Si", 0.6661, 0.1662, 0.0554], ["Si", 0.8334, 0.5009, 0.0557], ["Si", 0.0002, 0.8338, 0.0551], ["Si", 0.0008, 0.3342, 0.0558], ["C", 0.1667, 0.5, 0.0694], ["C", 0.3333, 0.8333, 0.0694], ["C", 0.1667, 1.0, 0.0694], ["C", 0.3333, 0.3333, 0.0694], ["C", 0.5, 0.6667, 0.0694], ["C", 0.5, 0.1667, 0.0694], ["C", 0.6667, 0.5, 0.0694], ["C", 0.8333, 0.8333, 0.0694], ["C", 0.6667, 1.0, 0.0694], ["C", 0.8333, 0.3333, 0.0694], ["C", 0.0, 0.6667, 0.0694], ["C", 0.0, 0.1667, 0.0694], ["Si", 0.1667, 0.5, 0.1112], ["Si", 0.3333, 0.8333, 0.1112], ["Si", 0.1667, 1.0, 0.1112], ["Si", 0.3333, 0.3333, 0.1112], ["Si", 0.5, 0.6667, 0.1112], ["Si", 0.5, 0.1667, 0.1112], ["Si", 0.6667, 0.5, 0.1112], ["Si", 0.8333, 0.8333, 0.1112], ["Si", 0.6667, 1.0, 0.1112], ["Si", 0.8333, 0.3333, 0.1112], ["Si", 0.0, 0.6667, 0.1112], ["Si", 0.0, 0.1667, 0.1112], ["C", 0.1667, 0.6667, 0.1251], ["C", 0.3333, 0.0, 0.1251], ["C", 0.1667, 0.1667, 0.1251], ["C", 0.3333, 0.5, 0.1251], ["C", 0.5, 0.8333, 0.1251], ["C", 0.5, 0.3333, 0.1251], ["C", 0.6667, 0.6667, 0.1251], ["C", 0.8333, 0.0, 0.1251], ["C", 0.6667, 0.1667, 0.1251], ["C", 0.8333, 0.5, 0.1251], ["C", 0.0, 0.8333, 0.1251], ["C", 0.0, 0.3333, 0.1251], ["Si", 0.1667, 0.6667, 0.1668], ["Si", 0.3333, 0.0, 0.1668], ["Si", 0.1667, 0.1667, 0.1668], ["Si", 0.3333, 0.5, 0.1668], ["Si", 0.5, 0.8333, 0.1668], ["Si", 0.5, 0.3333, 0.1668], ["Si", 0.6667, 0.6667, 0.1668], ["Si", 0.8333, 0.0, 0.1668], ["Si", 0.6667, 0.1667, 0.1668], ["Si", 0.8333, 0.5, 0.1668], ["Si", 0.0, 0.8333, 0.1668], ["Si", 0.0, 0.3333, 0.1668], ["C", 1.0, 0.5, 0.1806], ["C", 0.1667, 0.8333, 0.1806], ["C", 0.0, 0.0, 0.1806], ["C", 0.1667, 0.3333, 0.1806], ["C", 0.3333, 0.6667, 0.1806], ["C", 0.3333, 0.1667, 0.1806], ["C", 0.5, 0.5, 0.1806], ["C", 0.6667, 0.8333, 0.1806], ["C", 0.5, 1.0, 0.1806], ["C", 0.6667, 0.3333, 0.1806], ["C", 0.8333, 0.6667, 0.1806], ["C", 0.8333, 0.1667, 0.1806], ["Si", 1.0, 0.5, 0.2224], ["Si", 0.1667, 0.8333, 0.2224], ["Si", 0.0, 0.0, 0.2224], ["Si", 0.1667, 0.3333, 0.2224], ["Si", 0.3333, 0.6667, 0.2224], ["Si", 0.3333, 0.1667, 0.2224], ["Si", 0.5, 0.5, 0.2224], ["Si", 0.6667, 0.8333, 0.2224], ["Si", 0.5, 1.0, 0.2224], ["Si", 0.6667, 0.3333, 0.2224], ["Si", 0.8333, 0.6667, 0.2224], ["Si", 0.8333, 0.1667, 0.2224], ["C", 0.1667, 0.6667, 0.2363], ["C", 0.3333, 0.0, 0.2363], ["C", 0.1667, 0.1667, 0.2363], ["C", 0.3333, 0.5, 0.2363], ["C", 0.5, 0.8333, 0.2363], ["C", 0.5, 0.3333, 0.2363], ["C", 0.6667, 0.6667, 0.2363], ["C", 0.8333, 0.0, 0.2363], ["C", 0.6667, 0.1667, 0.2363], ["C", 0.8333, 0.5, 0.2363], ["C", 0.0, 0.8333, 0.2363], ["C", 0.0, 0.3333, 0.2363], ["H", 0.1667, 0.6667, 0.2599], ["H", 0.3333, 0.0, 0.2599], ["H", 0.1667, 0.1667, 0.2599], ["H", 0.3333, 0.5, 0.2599], ["H", 0.5, 0.8333, 0.2599], ["H", 0.5, 0.3333, 0.2599], ["H", 0.6667, 0.6667, 0.2599], ["H", 0.8333, 0.0, 0.2599], ["H", 0.6667, 0.1667, 0.2599], ["H", 0.8333, 0.5, 0.2599], ["H", 0.0, 0.8333, 0.2599], ["H", 0.0, 0.3333, 0.2599], ["O", 0.7732, 0.0094, 0.9141], ["Ga", 0.8438, 0.3477, 0.665], ["O", 0.9437, 0.7793, 0.8207], ["La", 0.9293, 0.6364, 0.9237], ["O", 0.3523, 0.1808, 0.6419], ["O", 0.7274, 0.374, 0.7422], ["O", 0.2826, 0.5949, 0.8799], ["Ga", 0.144, 0.6346, 0.8645], ["O", 0.4764, 0.9689, 0.6437], ["La", 0.7373, 0.9476, 0.8653], ["O", 0.134, 0.211, 0.703], ["O", 0.5106, 0.917, 0.8407], ["O", 0.4641, 0.1465, 0.7647], ["O", 0.9574, 0.5139, 0.7822], ["Ga", 0.0007, 0.6674, 0.6649], ["O", 0.4253, 0.9655, 0.9025], ["O", 0.6483, 0.6655, 0.6868], ["O", 0.8482, 0.1893, 0.9655], ["Ga", 0.7555, 0.3865, 0.782], ["La", 0.183, 0.0498, 0.6769], ["O", 0.162, 0.3378, 0.9636], ["O", 0.9579, 0.8741, 0.9107], ["O", 0.9603, 0.1802, 0.7632], ["Ga", 0.8066, 0.7876, 0.6625], ["O", 0.846, 0.5124, 0.6859], ["O", 0.905, 0.7145, 0.7537], ["Ga", 0.0127, 0.3535, 0.9491], ["O", 0.1618, 0.3191, 0.6416], ["O", 0.6417, 0.0464, 0.738], ["La", 0.2341, 0.0038, 0.9266], ["O", 0.9955, 0.5086, 0.6402], ["O", 0.163, 0.7121, 0.6903], ["O", 0.9607, 0.8128, 0.687], ["O", 0.0012, 0.008, 0.9632], ["O", 0.3405, 0.4985, 0.6932], ["O", 0.2357, 0.1739, 0.8869], ["La", 0.0761, 0.9455, 0.8554], ["La", 0.4021, 0.6473, 0.741], ["Ga", 0.3113, 0.1335, 0.7429], ["O", 0.2346, 0.0271, 0.8135], ["O", 0.5034, 0.9977, 0.9623], ["La", 0.6796, 0.1605, 0.9271], ["O", 0.9605, 0.3563, 0.9116], ["Ga", 0.9464, 0.854, 0.7268], ["O", 0.3502, 0.7803, 0.7734], ["O", 0.1483, 0.9663, 0.733], ["O", 0.9732, 0.1004, 0.8519], ["Ga", 0.506, 0.3432, 0.9494], ["La", 0.7295, 0.6907, 0.7939], ["O", 0.4982, 0.496, 0.9637], ["La", 0.5824, 0.4053, 0.6785], ["Ga", 0.7923, 0.0187, 0.7533], ["O", 0.6771, 0.8377, 0.9625], ["Ga", 0.4769, 0.6402, 0.6678], ["O", 0.4781, 0.2024, 0.8522], ["O", 0.4253, 0.1876, 0.7088], ["O", 0.4748, 0.5767, 0.7822], ["O", 0.466, 0.7966, 0.6898], ["La", 0.3785, 0.2831, 0.8078], ["O", 0.2388, 0.3867, 0.8275], ["O", 0.6713, 0.8304, 0.6415], ["Ga", 0.6043, 0.5819, 0.8759], ["O", 0.0002, 0.4403, 0.8515], ["La", 0.7573, 0.3784, 0.8514], ["O", 0.8295, 0.6744, 0.9638], ["La", 0.0267, 0.3546, 0.8023], ["O", 0.6842, 0.3445, 0.6397], ["O", 0.1988, 0.6991, 0.8266], ["O", 0.6947, 0.1567, 0.8738], ["O", 0.4994, 0.5094, 0.6405], ["O", 0.9964, 0.5047, 0.9651], ["Ga", 0.5951, 0.1923, 0.7282], ["O", 0.3424, 0.1789, 0.9651], ["O", 0.8272, 0.1794, 0.6424], ["O", 0.1606, 0.4595, 0.7487], ["O", 0.832, 0.9374, 0.7214], ["O", 0.1583, 0.8302, 0.9625], ["La", 0.4487, 0.7591, 0.9242], ["O", 0.9762, 0.9753, 0.6422], ["Ga", 0.1255, 0.2738, 0.7404], ["La", 0.1248, 0.7959, 0.7891], ["O", 0.6964, 0.9016, 0.7845], ["O", 0.2684, 0.26, 0.761], ["O", 0.9905, 0.3634, 0.6919], ["O", 0.6502, 0.4364, 0.8065], ["O", 0.3249, 0.6573, 0.9644], ["La", 0.1181, 0.3218, 0.8783], ["O", 0.1652, 0.8281, 0.6412], ["O", 0.625, 0.6911, 0.8411], ["O", 0.1108, 0.7586, 0.8865], ["O", 0.6144, 0.7246, 0.8995], ["O", 0.3357, 0.6589, 0.6408], ["La", 0.9856, 0.5295, 0.7282], ["O", 0.8413, 0.6641, 0.6389], ["O", 0.6661, 0.3378, 0.9646], ["O", 0.5058, 0.2653, 0.9141], ["Ga", 0.4318, 0.31, 0.8808], ["La", 0.5381, 0.003, 0.7912], ["Ga", 0.8437, 0.9124, 0.9369], ["O", 0.7569, 0.2395, 0.8042], ["Ga", 0.1566, 0.3689, 0.6796], ["O", 0.6768, 0.216, 0.6897], ["La", 0.6882, 0.0099, 0.6828], ["Ga", 0.4941, 0.0449, 0.8662], ["O", 0.7586, 0.5475, 0.8837], ["La", 0.3919, 0.6504, 0.8245], ["Ga", 0.3224, 0.7987, 0.6649]]}, "structure_after_r2scan": {"lattice_angstrom": [[9.228, 5.328, 0.0], [-9.228, 5.328, 0.0], [0.0, 0.0, 45.286]], "sites_fractional": [["Si", 0.0012, 0.5006, 0.6041], ["Si", 0.1672, 0.8333, 0.6045], ["Si", 0.9963, 0.996, 0.6063], ["Si", 0.1658, 0.33, 0.6061], ["Si", 0.3339, 0.6623, 0.6044], ["Si", 0.3384, 0.1698, 0.6062], ["Si", 0.4998, 0.5, 0.6047], ["Si", 0.6683, 0.8327, 0.6049], ["Si", 0.4954, 0.9939, 0.6074], ["Si", 0.6696, 0.3336, 0.6041], ["Si", 0.8347, 0.6635, 0.6028], ["Si", 0.8328, 0.1684, 0.6061], ["C", 0.1688, 0.6669, 0.5911], ["C", 0.3339, 0.9999, 0.5919], ["C", 0.166, 0.163, 0.5924], ["C", 0.3316, 0.4963, 0.591], ["C", 0.5004, 0.8311, 0.5916], ["C", 0.5023, 0.3347, 0.5911], ["C", 0.6677, 0.6664, 0.5908], ["C", 0.8331, 0.001, 0.5919], ["C", 0.6629, 0.1617, 0.592], ["C", 0.8349, 0.4986, 0.5896], ["C", 0.0006, 0.8327, 0.5907], ["C", 0.0001, 0.3326, 0.5916], ["Si", 0.1672, 0.6669, 0.5495], ["Si", 0.3339, 0.0005, 0.5501], ["Si", 0.1665, 0.1658, 0.5504], ["Si", 0.3329, 0.4992, 0.5496], ["Si", 0.5005, 0.8336, 0.5499], ["Si", 0.5004, 0.3337, 0.5497], ["Si", 0.6668, 0.6668, 0.5494], ["Si", 0.8336, 0.0008, 0.55], ["Si", 0.6655, 0.1652, 0.5502], ["Si", 0.8337, 0.4998, 0.5489], ["Si", 0.0008, 0.834, 0.5494], ["Si", 0.0001, 0.3332, 0.5499], ["C", 0.1667, 0.5, 0.5358], ["C", 0.3333, 0.8333, 0.5358], ["C", 0.1667, 1.0, 0.5358], ["C", 0.3333, 0.3333, 0.5358], ["C", 0.5, 0.6667, 0.5358], ["C", 0.5, 0.1667, 0.5358], ["C", 0.6667, 0.5, 0.5358], ["C", 0.8333, 0.8333, 0.5358], ["C", 0.6667, 1.0, 0.5358], ["C", 0.8333, 0.3333, 0.5358], ["C", 0.0, 0.6667, 0.5358], ["C", 0.0, 0.1667, 0.5358], ["Si", 0.1667, 0.5, 0.4939], ["Si", 0.3333, 0.8333, 0.4939], ["Si", 0.1667, 1.0, 0.4939], ["Si", 0.3333, 0.3333, 0.4939], ["Si", 0.5, 0.6667, 0.4939], ["Si", 0.5, 0.1667, 0.4939], ["Si", 0.6667, 0.5, 0.4939], ["Si", 0.8333, 0.8333, 0.4939], ["Si", 0.6667, 1.0, 0.4939], ["Si", 0.8333, 0.3333, 0.4939], ["Si", 0.0, 0.6667, 0.4939], ["Si", 0.0, 0.1667, 0.4939], ["C", 0.1667, 0.6667, 0.48], ["C", 0.3333, 0.0, 0.48], ["C", 0.1667, 0.1667, 0.48], ["C", 0.3333, 0.5, 0.48], ["C", 0.5, 0.8333, 0.48], ["C", 0.5, 0.3333, 0.48], ["C", 0.6667, 0.6667, 0.48], ["C", 0.8333, 0.0, 0.48], ["C", 0.6667, 0.1667, 0.48], ["C", 0.8333, 0.5, 0.48], ["C", 0.0, 0.8333, 0.48], ["C", 0.0, 0.3333, 0.48], ["Si", 0.1667, 0.6667, 0.4383], ["Si", 0.3333, 0.0, 0.4383], ["Si", 0.1667, 0.1667, 0.4383], ["Si", 0.3333, 0.5, 0.4383], ["Si", 0.5, 0.8333, 0.4383], ["Si", 0.5, 0.3333, 0.4383], ["Si", 0.6667, 0.6667, 0.4383], ["Si", 0.8333, 0.0, 0.4383], ["Si", 0.6667, 0.1667, 0.4383], ["Si", 0.8333, 0.5, 0.4383], ["Si", 0.0, 0.8333, 0.4383], ["Si", 0.0, 0.3333, 0.4383], ["C", 1.0, 0.5, 0.4246], ["C", 0.1667, 0.8333, 0.4246], ["C", 0.0, 0.0, 0.4246], ["C", 0.1667, 0.3333, 0.4246], ["C", 0.3333, 0.6667, 0.4246], ["C", 0.3333, 0.1667, 0.4246], ["C", 0.5, 0.5, 0.4246], ["C", 0.6667, 0.8333, 0.4246], ["C", 0.5, 1.0, 0.4246], ["C", 0.6667, 0.3333, 0.4246], ["C", 0.8333, 0.6667, 0.4246], ["C", 0.8333, 0.1667, 0.4246], ["Si", 1.0, 0.5, 0.3827], ["Si", 0.1667, 0.8333, 0.3827], ["Si", 0.0, 0.0, 0.3827], ["Si", 0.1667, 0.3333, 0.3827], ["Si", 0.3333, 0.6667, 0.3827], ["Si", 0.3333, 0.1667, 0.3827], ["Si", 0.5, 0.5, 0.3827], ["Si", 0.6667, 0.8333, 0.3827], ["Si", 0.5, 1.0, 0.3827], ["Si", 0.6667, 0.3333, 0.3827], ["Si", 0.8333, 0.6667, 0.3827], ["Si", 0.8333, 0.1667, 0.3827], ["C", 0.1667, 0.6667, 0.3688], ["C", 0.3333, 0.0, 0.3688], ["C", 0.1667, 0.1667, 0.3688], ["C", 0.3333, 0.5, 0.3688], ["C", 0.5, 0.8333, 0.3688], ["C", 0.5, 0.3333, 0.3688], ["C", 0.6667, 0.6667, 0.3688], ["C", 0.8333, 0.0, 0.3688], ["C", 0.6667, 0.1667, 0.3688], ["C", 0.8333, 0.5, 0.3688], ["C", 0.0, 0.8333, 0.3688], ["C", 0.0, 0.3333, 0.3688], ["H", 0.1667, 0.6667, 0.3452], ["H", 0.3333, 0.0, 0.3452], ["H", 0.1667, 0.1667, 0.3452], ["H", 0.3333, 0.5, 0.3452], ["H", 0.5, 0.8333, 0.3452], ["H", 0.5, 0.3333, 0.3452], ["H", 0.6667, 0.6667, 0.3452], ["H", 0.8333, 0.0, 0.3452], ["H", 0.6667, 0.1667, 0.3452], ["H", 0.8333, 0.5, 0.3452], ["H", 0.0, 0.8333, 0.3452], ["H", 0.0, 0.3333, 0.3452], ["Si", 0.0002, 0.5042, 0.0007], ["Si", 0.164, 0.8326, 0.9983], ["Si", 0.9993, 0.002, 0.9988], ["Si", 0.1685, 0.3354, 0.9995], ["Si", 0.3317, 0.6661, 0.9992], ["Si", 0.3332, 0.1669, 0.0008], ["Si", 0.4999, 0.5021, 0.9996], ["Si", 0.6673, 0.8336, 0.9991], ["Si", 0.4998, 0.9991, 0.9977], ["Si", 0.6694, 0.3355, 0.0006], ["Si", 0.8322, 0.6706, 0.999], ["Si", 0.8355, 0.1698, 0.001], ["C", 0.1659, 0.6683, 0.014], ["C", 0.3319, 0.9981, 0.0131], ["C", 0.1658, 0.1667, 0.0136], ["C", 0.3331, 0.4998, 0.014], ["C", 0.4991, 0.8327, 0.0132], ["C", 0.5003, 0.3339, 0.0142], ["C", 0.6645, 0.6665, 0.0141], ["C", 0.8321, 0.0003, 0.0139], ["C", 0.6653, 0.1657, 0.0137], ["C", 0.8328, 0.5027, 0.0141], ["C", 0.9987, 0.8345, 0.0137], ["C", 0.0015, 0.3361, 0.0146], ["Si", 0.1672, 0.6677, 0.0553], ["Si", 0.3334, 0.9995, 0.0549], ["Si", 0.1666, 0.1669, 0.0552], ["Si", 0.3338, 0.5004, 0.0553], ["Si", 0.5005, 0.8337, 0.0549], ["Si", 0.5005, 0.3341, 0.0555], ["Si", 0.6667, 0.6671, 0.0553], ["Si", 0.8335, 0.0001, 0.0553], ["Si", 0.6664, 0.1664, 0.0552], ["Si", 0.8337, 0.5012, 0.0554], ["Si", 0.0004, 0.834, 0.055], ["Si", 0.001, 0.3345, 0.0556], ["C", 0.1667, 0.5, 0.0694], ["C", 0.3333, 0.8333, 0.0694], ["C", 0.1667, 1.0, 0.0694], ["C", 0.3333, 0.3333, 0.0694], ["C", 0.5, 0.6667, 0.0694], ["C", 0.5, 0.1667, 0.0694], ["C", 0.6667, 0.5, 0.0694], ["C", 0.8333, 0.8333, 0.0694], ["C", 0.6667, 1.0, 0.0694], ["C", 0.8333, 0.3333, 0.0694], ["C", 0.0, 0.6667, 0.0694], ["C", 0.0, 0.1667, 0.0694], ["Si", 0.1667, 0.5, 0.1112], ["Si", 0.3333, 0.8333, 0.1112], ["Si", 0.1667, 1.0, 0.1112], ["Si", 0.3333, 0.3333, 0.1112], ["Si", 0.5, 0.6667, 0.1112], ["Si", 0.5, 0.1667, 0.1112], ["Si", 0.6667, 0.5, 0.1112], ["Si", 0.8333, 0.8333, 0.1112], ["Si", 0.6667, 1.0, 0.1112], ["Si", 0.8333, 0.3333, 0.1112], ["Si", 0.0, 0.6667, 0.1112], ["Si", 0.0, 0.1667, 0.1112], ["C", 0.1667, 0.6667, 0.1251], ["C", 0.3333, 0.0, 0.1251], ["C", 0.1667, 0.1667, 0.1251], ["C", 0.3333, 0.5, 0.1251], ["C", 0.5, 0.8333, 0.1251], ["C", 0.5, 0.3333, 0.1251], ["C", 0.6667, 0.6667, 0.1251], ["C", 0.8333, 0.0, 0.1251], ["C", 0.6667, 0.1667, 0.1251], ["C", 0.8333, 0.5, 0.1251], ["C", 0.0, 0.8333, 0.1251], ["C", 0.0, 0.3333, 0.1251], ["Si", 0.1667, 0.6667, 0.1668], ["Si", 0.3333, 0.0, 0.1668], ["Si", 0.1667, 0.1667, 0.1668], ["Si", 0.3333, 0.5, 0.1668], ["Si", 0.5, 0.8333, 0.1668], ["Si", 0.5, 0.3333, 0.1668], ["Si", 0.6667, 0.6667, 0.1668], ["Si", 0.8333, 0.0, 0.1668], ["Si", 0.6667, 0.1667, 0.1668], ["Si", 0.8333, 0.5, 0.1668], ["Si", 0.0, 0.8333, 0.1668], ["Si", 0.0, 0.3333, 0.1668], ["C", 1.0, 0.5, 0.1806], ["C", 0.1667, 0.8333, 0.1806], ["C", 0.0, 0.0, 0.1806], ["C", 0.1667, 0.3333, 0.1806], ["C", 0.3333, 0.6667, 0.1806], ["C", 0.3333, 0.1667, 0.1806], ["C", 0.5, 0.5, 0.1806], ["C", 0.6667, 0.8333, 0.1806], ["C", 0.5, 1.0, 0.1806], ["C", 0.6667, 0.3333, 0.1806], ["C", 0.8333, 0.6667, 0.1806], ["C", 0.8333, 0.1667, 0.1806], ["Si", 1.0, 0.5, 0.2224], ["Si", 0.1667, 0.8333, 0.2224], ["Si", 0.0, 0.0, 0.2224], ["Si", 0.1667, 0.3333, 0.2224], ["Si", 0.3333, 0.6667, 0.2224], ["Si", 0.3333, 0.1667, 0.2224], ["Si", 0.5, 0.5, 0.2224], ["Si", 0.6667, 0.8333, 0.2224], ["Si", 0.5, 1.0, 0.2224], ["Si", 0.6667, 0.3333, 0.2224], ["Si", 0.8333, 0.6667, 0.2224], ["Si", 0.8333, 0.1667, 0.2224], ["C", 0.1667, 0.6667, 0.2363], ["C", 0.3333, 0.0, 0.2363], ["C", 0.1667, 0.1667, 0.2363], ["C", 0.3333, 0.5, 0.2363], ["C", 0.5, 0.8333, 0.2363], ["C", 0.5, 0.3333, 0.2363], ["C", 0.6667, 0.6667, 0.2363], ["C", 0.8333, 0.0, 0.2363], ["C", 0.6667, 0.1667, 0.2363], ["C", 0.8333, 0.5, 0.2363], ["C", 0.0, 0.8333, 0.2363], ["C", 0.0, 0.3333, 0.2363], ["H", 0.1667, 0.6667, 0.2599], ["H", 0.3333, 0.0, 0.2599], ["H", 0.1667, 0.1667, 0.2599], ["H", 0.3333, 0.5, 0.2599], ["H", 0.5, 0.8333, 0.2599], ["H", 0.5, 0.3333, 0.2599], ["H", 0.6667, 0.6667, 0.2599], ["H", 0.8333, 0.0, 0.2599], ["H", 0.6667, 0.1667, 0.2599], ["H", 0.8333, 0.5, 0.2599], ["H", 0.0, 0.8333, 0.2599], ["H", 0.0, 0.3333, 0.2599], ["O", 0.7517, 0.9853, 0.9158], ["Ga", 0.8478, 0.3469, 0.6648], ["O", 0.95, 0.7763, 0.8203], ["La", 0.9296, 0.6325, 0.924], ["O", 0.3542, 0.18, 0.6418], ["O", 0.7351, 0.3703, 0.7421], ["O", 0.2906, 0.5919, 0.8801], ["Ga", 0.153, 0.6355, 0.8654], ["O", 0.4779, 0.9672, 0.6436], ["La", 0.7444, 0.9357, 0.8666], ["O", 0.138, 0.2077, 0.702], ["O", 0.5269, 0.9125, 0.8397], ["O", 0.4699, 0.1394, 0.7639], ["O", 0.9672, 0.511, 0.7824], ["Ga", 0.0038, 0.6658, 0.6647], ["O", 0.4322, 0.9595, 0.9011], ["O", 0.6503, 0.6612, 0.6869], ["O", 0.8473, 0.1872, 0.9652], ["Ga", 0.7659, 0.3824, 0.7816], ["La", 0.1857, 0.0456, 0.6762], ["O", 0.1617, 0.3362, 0.9636], ["O", 0.9536, 0.8667, 0.9104], ["O", 0.9665, 0.167, 0.7626], ["Ga", 0.8087, 0.7848, 0.6628], ["O", 0.8496, 0.5103, 0.6859], ["O", 0.9099, 0.7133, 0.7538], ["Ga", 0.0123, 0.3499, 0.9486], ["O", 0.1636, 0.3185, 0.6414], ["O", 0.6504, 0.0457, 0.737], ["La", 0.2433, 0.996, 0.9257], ["O", 0.9981, 0.5076, 0.6402], ["O", 0.166, 0.7096, 0.6902], ["O", 0.9646, 0.8082, 0.6866], ["O", 0.995, 0.0043, 0.9632], ["O", 0.3435, 0.4965, 0.6933], ["O", 0.2407, 0.1695, 0.8867], ["La", 0.0877, 0.9443, 0.8537], ["La", 0.411, 0.6395, 0.7417], ["Ga", 0.3171, 0.128, 0.7422], ["O", 0.2364, 0.0272, 0.8119], ["O", 0.5007, 0.9967, 0.962], ["La", 0.6809, 0.157, 0.9264], ["O", 0.9596, 0.3475, 0.9111], ["Ga", 0.9522, 0.8504, 0.7262], ["O", 0.3554, 0.7692, 0.7743], ["O", 0.154, 0.9612, 0.7322], ["O", 0.975, 0.092, 0.8526], ["Ga", 0.5046, 0.3391, 0.9491], ["La", 0.7359, 0.6846, 0.7937], ["O", 0.4965, 0.4919, 0.9635], ["La", 0.5846, 0.402, 0.6779], ["Ga", 0.7975, 0.011, 0.7509], ["O", 0.6711, 0.8291, 0.9633], ["Ga", 0.4799, 0.6388, 0.6679], ["O", 0.4841, 0.1932, 0.8511], ["O", 0.4308, 0.1865, 0.7083], ["O", 0.4775, 0.5609, 0.7835], ["O", 0.4698, 0.7946, 0.6899], ["La", 0.3888, 0.2856, 0.8058], ["O", 0.2435, 0.3793, 0.8276], ["O", 0.6729, 0.8279, 0.6417], ["Ga", 0.6137, 0.5739, 0.8759], ["O", 0.014, 0.4427, 0.8505], ["La", 0.7697, 0.3707, 0.8504], ["O", 0.8277, 0.6771, 0.9636], ["La", 0.0343, 0.3452, 0.8005], ["O", 0.6877, 0.3437, 0.6395], ["O", 0.2135, 0.7169, 0.8289], ["O", 0.7034, 0.15, 0.8734], ["O", 0.4999, 0.5077, 0.6405], ["O", 0.9947, 0.5009, 0.9646], ["Ga", 0.6009, 0.1902, 0.7276], ["O", 0.341, 0.1748, 0.9646], ["O", 0.8298, 0.1786, 0.6422], ["O", 0.1642, 0.4518, 0.7487], ["O", 0.8397, 0.935, 0.7187], ["O", 0.1545, 0.8273, 0.9625], ["La", 0.4601, 0.7578, 0.9247], ["O", 0.9775, 0.9737, 0.6423], ["Ga", 0.13, 0.2672, 0.7394], ["La", 0.1326, 0.7937, 0.7887], ["O", 0.6928, 0.8832, 0.7801], ["O", 0.2753, 0.2568, 0.7597], ["O", 0.9936, 0.3601, 0.6918], ["O", 0.6615, 0.4321, 0.8065], ["O", 0.3242, 0.6573, 0.964], ["La", 0.1222, 0.318, 0.8776], ["O", 0.1664, 0.8275, 0.6412], ["O", 0.6297, 0.6835, 0.8419], ["O", 0.1156, 0.7545, 0.8886], ["O", 0.6187, 0.7043, 0.9019], ["O", 0.3373, 0.6574, 0.6409], ["La", 0.9919, 0.5272, 0.7275], ["O", 0.842, 0.6616, 0.639], ["O", 0.666, 0.3367, 0.9643], ["O", 0.5071, 0.2571, 0.9143], ["Ga", 0.4364, 0.2941, 0.8799], ["La", 0.5481, 0.9971, 0.7897], ["Ga", 0.8375, 0.8956, 0.9376], ["O", 0.7661, 0.2326, 0.8032], ["Ga", 0.1604, 0.3671, 0.6793], ["O", 0.6809, 0.2151, 0.6891], ["La", 0.6913, 0.0085, 0.6817], ["Ga", 0.5043, 0.0368, 0.8648], ["O", 0.7585, 0.5297, 0.8841], ["La", 0.3946, 0.646, 0.8252], ["Ga", 0.3261, 0.797, 0.6651]]}, "definitions": "The barrier for holes is the channel's valence edge less the insulator's, and that for electrons is the insulator's conduction edge less the channel's. By our own rule, the glass's valence edge passes over one filled level for every 20 anions, which in oxides usually puts it 0.2 to 0.7 eV under the highest, and with nitrogen can put it further. Its conduction edge passes over up to as many empty levels that are spread over fewer than ten atoms.", "run_times": ["r²SCAN and HSE06 on the channel's crystal (8 atoms): 8 s on 16 vCPUs (Intel Xeon).", "melt, quench and vibrations of the glass with PET-MAD, 6 runs (105 atoms): 1,977 to 2,139 s each on 4 vCPUs (AMD EPYC).", "r²SCAN relaxation of the glass in the DFT code, 6 runs (105 atoms): 121 to 1,697 s each on 16 vCPUs (AMD EPYC).", "levels of the glass in the DFT code, once with HSE06 and twice with dielectric-dependent PBE0, 6 runs (105 atoms): 342 to 593 s each on 16 vCPUs (AMD EPYC, Intel Xeon).", "melt and quench of the insulator on the channel with PET-MAD, 10 runs (275 atoms): 693 to 1,661 s each on 16 vCPUs (AMD EPYC, Intel Xeon).", "r²SCAN relaxation of the stack in the DFT code, 10 runs (371 atoms): 341 to 852 s each on 16 vCPUs (AMD EPYC, Intel Xeon)."]}